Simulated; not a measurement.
{"formula": "K6ZnBi5", "space_group": "Pmmn", "property": "surface energy and work function", "of": {"face": "(0 0 1)", "termination": "2 Bi, with K at 0.30 Å beneath it as cut"}, "method": {"name": "r²SCAN+rVV10 on a slab", "program": "dft", "known_error": "In our r²SCAN tests, work functions were 0.2 eV too low on average and up to 0.7 (37 faces of 16 crystals), and five elements' mean surface energies within 21% of measurement; compounds' are untested."}, "notes": ["The surface stress is rough: in our test on one face of a metal, it went from 0.8 to 1.9 N/m with the mesh and the thickness.", "The cut breaks 14.4 K–Bi (3.66 to 3.80 Å) and 2.4 K–K (4.06 Å) bonds per nm², for the two new faces together.", "The slab is bare and stoichiometric. A learned potential (PET-OMat) chose its cut and starting positions, from which r²SCAN+rVV10 relaxed it. A reconstruction may have been missed, and no other thickness was tried.", "The values leave out spin–orbit coupling."], "caution": "Some of these results are doubtful; see the notes after them.", "structure": {"origin_choice": 2, "cell": {"a": 5.477, "b": 15.207, "c": 11.477}, "sites": [["K", "2a", 0.25, 0.25, 0.1072], ["K", "2a", 0.25, 0.25, 0.7532], ["K", "4e", 0.25, 0.1181, 0.4393], ["K", "4e", 0.25, 0.518, 0.8153], ["Zn", "2b", 0.25, 0.75, 0.4615], ["Bi", "2b", 0.25, 0.75, 0.6927], ["Bi", "4e", 0.25, 0.6016, 0.3316], ["Bi", "4e", 0.25, 0.6504, 0.0812]], "relaxed_in": "r²SCAN+rVV10", "starting_structure": "a calculated one from the Materials Project", "slab": {"atoms": 24, "thickness_A": 11.5, "surface_cell": {"a": 5.48, "b": 15.21, "gamma": 90.0}}}, "values": {"surface_energy_J_per_m2": 0.31, "work_function_eV": 2.54, "tensile_surface_stress_averaged_over_directions_N_per_m": -0.2, "outer_atoms_move_out_from_slab_middle_A": {"Bi": -0.24}}, "ground_state": {"method": "r²SCAN+rVV10", "program": "dft", "energy_above_hull_meV_per_atom": 0, "magnetic_order": "none"}, "notes_on_the_results": {"notes": ["The atoms of so soft a crystal can stay where the learned potential left them, with forces under the limit, so the outer atoms' moves are unsure.", "Another cut of this face gives 0.3 J/m².", "The remaining notes are on the crystal's structure and ground state.", "Spin–orbit coupling takes the ground state's density of states at the Fermi level from 0.21 to 0.15 per eV per atom."]}, "run_times": {"this_property": ["The learned potential PET-OMat, first guess at the structure, which DFT may not use (24 atoms): 8 s on 4 vCPUs (AMD EPYC).", "The learned potential PET-OMat, screening and relaxations of candidate slabs, 4 runs: from 33 s (at most 112 atoms, 1 face) to 6.5 min (at most 112 atoms, 13 faces) on 16 vCPUs (AMD EPYC), summing to 11 min.", "r²SCAN+rVV10 relaxation in a fixed cell, 5 runs (cell with vacuum): from 39 s (24 atoms, 21 k-points, 5 steps) to 2.0 min (48 atoms, 14 k-points, 5 steps) on 16 vCPUs (Intel Xeon), summing to 6.0 min.", "r²SCAN+rVV10 single point, 8 runs: from 40 s (24 atoms, 40 k-points, cell with vacuum) to 2.4 min (48 atoms, 30 k-points, cell with vacuum) on 16 vCPUs (Intel Xeon), summing to 9.7 min.", "Together these used 7.2 vCPU-hours.", "These runs were for 5 cuts of its faces together."]}}